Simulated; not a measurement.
{"what": "Modifying a surface, as before an etch: added HF, on a rearranged form of fluorinated monoclinic ZrO₂(-111), with F", "coverage": "8 HF molecules in the cell, which is 6.0 per nm², or 8/3 for each (1×1) cell of the unreconstructed face", "series": "The coverage changes, through 1, 2, 4, 6 and 8 in the cell.", "method": "Plane-wave PAW DFT in our DFT code, with a smooth cutoff centred on 570 eV, a Γ-centred 2×2 mesh, a dipole correction, and Gaussian smearing of 0.02 eV, extrapolated to zero. Slabs and gases were relaxed in r²SCAN+rVV10. RPBE, rev-vdW-DF2 and HSE06 are single points on the r²SCAN+rVV10 structures and lattice, and of those only rev-vdW-DF2 has dispersion. The cell keeps the untreated lattice, so a modified layer can be strained. Energies have no zero-point, thermal or spin–orbit terms, and none is a barrier. Each slab's energy had a search for lower electronic states, spin-polarised ones included (a lighter one in HSE06). Each gas is the lowest of a few shapes, in each functional's own lowest spin, which needn't be the measured ground state.", "starting_surface": "Zr₃₆F₄₈O₄₈, over 133.1 Å². The slab was cut from the bulk crystal, with 3 trilayers, of which the lowest is held. Some of the top layer's O were each exchanged for two F, at places that were sought with the learned potential PET-MAD and ranked in r²SCAN+rVV10. That layer is an oxyfluoride, with about a quarter of the F below the surface. Its back has the same ending, which is held too. All that, and any count in its name, describes the surface as it was first made. A further search with nothing added, on learned potentials and then in DFT, found a rearranged form, which is the start here. Its energy against the first, in eV a cell, is -1.83 in r²SCAN+rVV10, -3.66 in RPBE and -2.19 in rev-vdW-DF2. Back bonds broken: 12 Zr–O and 12 Zr–F. New ones: 8 Zr–F and 9 Zr–O. Some F has gone into the slab, down to 2.4 Å under the first form's top cation. Atoms other than H, N, O, S and halogens that lie over 1.2 Å from the first places that they best match: 1 Zr (up to 2.0 Å; 1 lifted, by up to 1.9). Its top, from which heights count, lies 1.7 Å above the first form's. A real surface needn't have this form.", "search": "Basin hopping with short anneals, on the learned potentials PET-MAD-XS and PET-MAD-S (1.6), which have no spin, tried 15,153 structures, with the added atoms on the surface, in its bonds and beneath it. From the lowest, 200 more were tried on another learned potential. The lowest from a search that began on the surface as it was first made was a start and a candidate too. The lowest structures on like materials and at a neighbouring coverage (after a further search) were also tried here, first on a learned potential. The structure shown was missed by this coverage's own search, and found by a further search from a neighbouring coverage's lowest. The surface's own atoms could move, but none was added or lost. A structure didn't count if a molecule had come off (but for a hydride that hydrogen bonds hold), if two like added atoms had bonded, if one lay among the held atoms, or if it stood over 6 Å above the starting top. DFT calculated 27 of them and relaxed 19, with PET-MAD-S choosing the optimiser's steps. The lowest in this cell needn't be the real surface's form, nor one that it can reach.", "known_errors": "This surface's values haven't been checked against measurements. On elemental metals, r²SCAN+rVV10 overbound 14 measured adatoms by a mean 12% of their bonds (0.41 eV), and RPBE erred by 5%. Against nine measured enthalpies of reactions among main-group gases, the bare electronic energies were off by a mean 2% (0.16 eV) in r²SCAN+rVV10, 8% in RPBE, 5% in rev-vdW-DF2 and 2% in HSE06. Against four of tungsten's fluorides, which also lack spin–orbit coupling, r²SCAN+rVV10 overbound by a mean 7% (0.9 eV). Removal energies haven't been checked against measurements, and aren't etch rates. They can jump by several eV between coverages, with how well the hole heals. Of about 1,600 whose remaining atoms another calculation also reached, a fifth were over 10% lower with the rest in its lowest known form. RPBE's removal energies can be far below the others'. In one test each on Si, TiN and HfO₂, relaxing the slabs in RPBE at its own volume raised them by 1, 5 and 19% (up to 0.65 eV), which closed under a fifth of that difference. A second search, twice as hard and from another seed, ended over 0.05 eV a cell above or below the first in 3 of 78 plain overlayers, and in 33 of 76 rebuilt layers. Those 33 differed by a median 3% of the mean reaction energy (0.04 eV), and four by over 10%. On the same structures and one k-point, VASP differed from our DFT code by a mean 0.7% in both 173 reaction energies (0.01 eV) and 100 removal energies (0.03 eV). Lower structures can still have been missed. A rebuilt layer's shift of levels depends on the structure that its search ended in, which all the methods share. In 76 such layers a second search moved it by a mean 22% (0.24 eV) in r²SCAN+rVV10, and by up to 2 eV, with a change of sign. It moved 78 plain overlayers' shifts by a mean 4%, and seven of those by 0.05 to 0.5 eV.", "lowest_structure_in_r²SCAN+rVV10": "Back bonds broken in the cell: 23 (8 of them to the starting surface's bridging OH, NHₓ or F). Added atoms that lie beneath a neighbour, other than H on N, O or a halogen: 0. Atoms other than H, N, O, S and halogens that lie over 1.2 Å from the starting places that they best match: 3 Zr (up to 5.5 Å; 1 lifted by over 1.5 Å, and at most 3.2). Still whole: 0 of the 8 HF. New bonds among the surface's own atoms: 7 Zr–O and 4 Zr–F. Formed, and still on the surface: 1 H₂O and 2 H₃O⁺.", "reaction_energies_eV (negative is downhill)": [{"reaction": "HF(g) → HF(surface, split or whole)", "mean_from_the_starting_surface": {"r²SCAN+rVV10": -1.21, "RPBE": -0.92, "rev-vdW-DF2": -1.11, "HSE06": -1.09}, "methods_on_its_sign": "they agree", "mean_from_6_to_8_in_the_cell": {"r²SCAN+rVV10": -1.03, "RPBE": -1.1, "rev-vdW-DF2": -1.07, "HSE06": -1.03}}], "taking_off_an_atom": {"about": "The energy to take one atom of the surface into the gas, alone or with ligands from within 5 Å. PET-MAD-S ranked up to 12 unlike atoms that have enough within that reach, mostly with only their own and the nearest others, and DFT relaxed what the easiest of those left behind. That had no further search, so each value is an upper bound on its reaction's energy in this cell. A lone atom was taken from a modified site. Bonds and moves are net changes, since a like atom can drop into the hole. Only these products were tried.", "from_this_surface": [{"leaves_as": "ZrF₄(g)", "its_unpaired_electrons_in_r²SCAN+rVV10": 0, "energy_eV": {"r²SCAN+rVV10": 2.35, "RPBE": 1.04, "rev-vdW-DF2": 1.93, "HSE06": 1.8}, "methods_on_the_sign": "they agree", "bonds_cut": {"Zr–F": 2}, "its_ligands": "It had 4 of its 4 ligands already.", "atoms_tried": 2, "largest_move_of_the_rest_Å": 1.15}, {"leaves_as": "H₂O(g)", "its_unpaired_electrons_in_r²SCAN+rVV10": 0, "energy_eV": {"r²SCAN+rVV10": 1.14, "RPBE": 0.71, "rev-vdW-DF2": 1.06, "HSE06": 0.95}, "methods_on_the_sign": "they agree", "bonds_cut": {"O–H": 1}, "its_ligands": "It had 2 of its 2 ligands already.", "atoms_tried": 3, "largest_move_of_the_rest_Å": 1.42}]}, "the_modified_layer": {"about": "All in r²SCAN+rVV10, as means over each group. For the surface's own atoms, two numbers are the values before and after the modification. Bonds are judged by distance. A back bond joins two of the starting surface's atoms, other than H and terminal groups, and counts as broken once it's 25% longer or another atom has gone into it. ICOHP (more negative for a stronger covalent bond, and not a bond energy) and the bond order ICOBI come from our DFT code's own, still provisional projection, and compare only between bonds of the same elements. Bader's charges are left out where their basins are in doubt. Löwdin's depend on the projection, and show only trends. The starting surface already has atoms like the added ones, so which count as added, here and in the structure, goes only by matching their places, and differs from the net change. That also counts any contact that has only slipped across our limit for a bond, with hardly a move.", "added_atoms": [{"atoms": "4 F, bonded to 1 Zr", "height_over_those_Å": 1.25, "Bader_charge_e": -0.72, "Löwdin_charge_e": -0.46, "F–Zr": {"length_Å": 1.946, "range_Å": [1.9, 1.99], "ICOHP_eV": -6.04, "ICOBI": 0.75}}, {"atoms": "4 F, bonded to 2 Zr", "height_over_those_Å": 0.63, "Bader_charge_e": -0.74, "Löwdin_charge_e": -0.45, "F–Zr": {"length_Å": 2.127, "range_Å": [2.04, 2.21], "ICOHP_eV": -3.71, "ICOBI": 0.41}}, {"atoms": "7 H, bonded to 1 O", "height_over_those_Å": -0.27, "Bader_charge_e": 0.68, "Löwdin_charge_e": 0.44, "H–O": {"length_Å": 0.992, "range_Å": [0.97, 1.02], "ICOHP_eV": -8.84, "ICOBI": 0.69}}, {"atoms": "1 H, bonded to 2 O", "height_over_those_Å": -0.08, "Bader_charge_e": 0.68, "Löwdin_charge_e": 0.4, "H–O": {"length_Å": 1.203, "range_Å": [1.15, 1.25], "ICOHP_eV": -5.44, "ICOBI": 0.42}}], "net_change_in_the_count_of_F_atoms, by_their_bonds_to_atoms_other_than_H": {"F with 1": 2, "F with 2": 10, "F with 3": -4}, "lowest_and_highest_added_atom_over_the_starting_top_Å": [-5.93, 1.3], "mean_distance_to_the_nearest_like_added_atom_Å": {"F": 3.34, "H": 1.62}, "the_surface's_atoms": [{"atoms": "3 lifted O, bonded to 3 H of the added atoms", "rise_Å": 3.65, "Bader_charge_e": [-1.28, -1.24], "change_of_Löwdin_charge_e": 0.12, "back_bonds_an_atom": {"before": 3.0, "kept": 0.0, "broken": 3.0}}, {"atoms": "6 Zr, bonded to 1 F of the added atoms", "rise_Å": 0.15, "Bader_charge_e": [2.75, 2.79], "change_of_Löwdin_charge_e": 0.03, "back_bonds_an_atom": {"before": 6.5, "kept": 5.5, "broken": 1.0}, "kept_back_bonds": {"to": "F, O", "length_Å": [2.199, 2.151], "ICOHP_eV": [-3.52, -3.86], "ICOBI": [0.428, 0.47]}}, {"atoms": "2 Zr, bonded to 2 F of the added atoms", "rise_Å": 0.11, "Bader_charge_e": [2.7, 2.78], "change_of_Löwdin_charge_e": 0.12, "back_bonds_an_atom": {"before": 7.0, "kept": 5.0, "broken": 2.0, "new": {"F": 0.5}}, "kept_back_bonds": {"to": "F, O", "length_Å": [2.161, 2.181], "ICOHP_eV": [-3.76, -3.67], "ICOBI": [0.463, 0.465]}}, {"atoms": "1 lifted Zr, bonded to 2 F of the added atoms", "rise_Å": 3.23, "Bader_charge_e": [2.72, 2.85], "change_of_Löwdin_charge_e": 0.22, "back_bonds_an_atom": {"before": 6.0, "kept": 0.0, "broken": 6.0}}], "broken_back_bonds_in_the_cell": 23, "held_by_hydrogen_bonds_alone": {"H₅O₂⁺": 1, "H₃O⁺": 1}}, "levels_eV": {"about": "The edges are the highest filled and lowest empty levels on the mesh, from the vacuum over the top face. The whole slab's are often states of its untreated back, so the upper half's take only levels with a third or more of their weight above about the starting slab's middle, and can jump by 1 eV or more as a level crosses that share. They are a thin slab's, which may be surface states, and aren't the bulk's ionisation energy or electron affinity.", "edges": {"r²SCAN+rVV10": {"before": {"whole_slab": [-9.17, -4.96], "upper_half": [-9.17, -4.47]}, "after": {"whole_slab": [-8.9, -4.32], "upper_half": [-8.9, -4.14]}}, "HSE06": {"before": {"whole_slab": [-10.05, -4.7], "upper_half": [-10.05, -4.17]}, "after": {"whole_slab": [-9.77, -4.04], "upper_half": [-9.77, -3.79]}}}, "rise_of_the_vacuum_level_over_the_held_atoms'_potential": {"r²SCAN+rVV10": -0.58, "RPBE": -0.57, "rev-vdW-DF2": -0.56, "HSE06": -0.6}}, "other_structures": {"others_that_r²SCAN+rVV10_relaxed_to_within_0.01_to_0.2_eV_a_cell": 4, "some_with_other_sites_or_bonds (which needn't be the next lowest)": [{"r²SCAN+rVV10_energy_above_this_one_eV_a_cell": 0.07, "added_atoms": "8 H bonded to 1 O; 4 F bonded to 1 Zr; 4 F bonded to 2 Zr. Broken bonds of the surface's own: 24. New ones: 12."}, {"r²SCAN+rVV10_energy_above_this_one_eV_a_cell": 0.65, "added_atoms": "8 H bonded to 1 O; 5 F bonded to 1 Zr; 3 F bonded to 2 Zr. Broken bonds of the surface's own: 31. New ones: 19."}]}, "structure": {"about": "Relaxed in r²SCAN+rVV10, in Cartesian Å, and without its 48 deepest atoms.", "cell": [[11.97, 0.0, 0.0], [-4.981, 11.115, 0.0], [0.0, 0.0, 30.0]], "added": ["F -0.57 4.94 15.84", "F 1.98 6.19 15.06", "F 4.99 9.73 15.05", "H 1.70 7.89 14.87", "H 3.53 10.43 14.62", "H 1.93 0.46 14.61", "H 2.24 2.07 14.48", "H 1.94 9.71 14.42", "H 3.35 0.90 13.91", "H 0.72 8.38 13.80", "H 7.52 0.12 13.64", "F 7.51 1.13 12.38", "F -2.37 5.57 11.41", "F 3.92 5.53 11.40", "F 6.63 3.90 10.43", "F -1.22 6.53 8.61"], "others": ["F 7.19 7.70 15.10", "F -4.19 10.54 14.71", "O 2.66 1.14 14.60", "O 1.23 8.69 14.57", "F 1.49 3.31 14.47", "O 2.60 10.66 14.43", "Zr 0.54 5.09 14.31", "Zr 6.57 9.14 14.06", "F -0.17 6.68 13.41", "F -1.00 4.07 13.15", "F 4.44 0.29 13.01", "F 5.30 7.86 12.96", "F 5.84 10.56 12.60", "F 7.94 8.88 12.46", "F 1.59 4.95 12.39", "F 8.55 3.46 12.12", "F 2.06 0.09 11.91", "F 2.23 7.47 11.84", "F 1.09 9.91 11.84", "F 6.76 6.27 11.78", "F 0.38 2.54 11.73", "F -1.56 9.19 11.24", "Zr -1.47 3.61 11.22", "F 3.48 1.89 11.13", "O 4.07 9.13 11.06", "Zr -0.61 11.05 11.05", "O 9.82 1.68 10.97", "Zr 4.95 7.23 10.96", "Zr 7.74 2.09 10.66", "Zr 5.20 10.82 10.62", "F 5.78 1.37 10.56", "Zr 1.90 5.74 10.54", "Zr -3.53 9.55 10.52", "F 6.41 8.84 10.51", "F -0.09 5.02 10.49", "Zr 1.62 1.74 10.30", "Zr 2.17 9.09 10.29", "O 0.23 0.16 10.24", "Zr 7.92 5.63 10.21", "F 0.80 7.52 9.92", "O 8.11 0.08 9.91", "O 2.25 3.80 9.86", "O -3.32 7.55 9.84", "O 9.00 3.79 9.68", "O 3.28 7.18 9.64", "O -2.23 11.06 9.62", "O 0.45 10.14 9.45", "O 6.03 6.42 9.42", "F -0.30 2.74 9.40", "F 4.50 2.87 8.65", "O 5.19 10.35 8.64", "O 7.33 2.02 8.36", "O -3.97 9.46 8.30", "O 1.62 5.67 8.28", "O 1.73 1.88 8.16", "O 2.48 9.26 8.14", "O 8.09 5.61 8.08", "Zr 2.75 3.86 7.84", "Zr 8.43 0.15 7.82", "Zr -2.90 7.60 7.79", "O 9.74 1.75 7.61", "O -1.56 9.13 7.59", "O 4.06 5.40 7.57", "Zr 8.61 3.57 7.55", "Zr 2.94 7.24 7.52", "Zr -2.68 10.98 7.51", "Zr 0.40 9.75 7.42", "Zr 6.02 6.05 7.36", "O 4.27 0.46 7.32", "O 4.91 7.86 7.30", "O -1.39 4.15 7.30", "Zr -0.30 2.33 7.28", "Zr 6.20 9.43 7.12", "Zr 5.58 2.00 7.10", "Zr -0.10 5.70 7.08", "O 6.54 4.00 6.84", "O 0.89 7.71 6.83", "O 0.23 0.32 6.80", "O 6.67 0.22 6.56", "O 7.32 7.64 6.56", "O 1.01 3.91 6.52", "O 3.84 2.91 6.22", "O -1.81 6.66 6.20", "O 4.51 10.37 6.19"]}, "run_times": ["r²SCAN+rVV10 relaxation of the starting surface in our DFT code, with other functionals' single points, 2 runs (132 atoms): 1,147 to 1,765 s each on 16 vCPUs (AMD EPYC, AMD EPYC 9755).", "r²SCAN+rVV10 relaxations of a gas in our DFT code, with other functionals' single points, 3 runs (2 to 5 atoms): 324 to 1,851 s each on 8 vCPUs (AMD EPYC, Intel Xeon).", "relaxations with the treatment undone, on the learned potential PET-MAD-S (1.6): 51 s on 16 vCPUs (AMD EPYC 9755).", "HSE06 single points in our DFT code, from r²SCAN+rVV10's states (132 atoms): 3,235 s on 32 vCPUs (AMD EPYC 9755).", "basin hopping on the learned potentials PET-MAD-XS and PET-MAD-S (1.6), 6 runs (148 atoms): 3,838 to 8,823 s each on 16 vCPUs (AMD EPYC, Intel Xeon).", "random changes to structures, with no calculation: 12 s on 4 vCPUs (AMD EPYC).", "relaxations with a learned potential, and not DFT, 6 runs (148 atoms): 2 to 51 s each on one shared H100.", "r²SCAN+rVV10 relaxations of a coverage's candidates in our DFT code, with other functionals' single points, 3 runs (148 atoms): 1,711 to 5,142 s each on 16 vCPUs (AMD EPYC 9755, Intel Xeon).", "r²SCAN+rVV10 relaxations of the surfaces that products leave behind, in our DFT code, with other functionals' single points (145 atoms): 3,384 s on 16 vCPUs (Intel Xeon 6975P-C).", "HSE06 single points in our DFT code, from r²SCAN+rVV10's states (148 atoms): 141 s on one H100."]}